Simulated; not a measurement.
{"formula": "YbOsO3", "space_group": "Cmcm", "property": "electric field gradients and quadrupole couplings", "method": {"name": "r²SCAN", "program": "dft", "known_error": "In our tests on 74 crystals, none a known magnet or with a U, 83 quadrupole couplings lay typically 10% from the measured ones, but small ones can be far off, and in four salts with nearly degenerate d orbitals Fe's Mössbauer splittings were mostly 1.6 to 3 times too large."}, "notes": ["Spin–orbit coupling is left out, which can move the gradients at and beside Yb and Os. In our tests it moved some heavy elements' by next to nothing, and Bi's in Bi₂Se₃ by over half.", "The gradients are those of the magnetic state, whose order, uneven filling of the orbitals or slight distortion can give a site a gradient or an asymmetry that the structure's symmetry forbids.", "The remaining notes are on the crystal's structure and ground state.", "r²SCAN binds trivalent Yb too weakly, by about 0.6 eV for each Yb atom beyond its usual error, and divalent YbCl₂ by 0.4, in our tests against measurement. It also puts Yb's filled 4f levels too high, which narrows the gap of a compound of divalent Yb or closes it.", "The magnetic orders were compared without spin–orbit coupling, which is strong on Os, and can change which is lowest.", "r²SCAN can give a metal moments that are too large, or that the real one lacks, and can choose the wrong order."], "caution": "Some of these results are doubtful; see the notes after them.", "values": {"sites": null}, "structure": {"cell": {"a": 3.242, "b": 9.586, "c": 7.248}, "sites": [["Yb", "4c", 0, 0.2428, 0.25], ["Os", "4a", 0, 0, 0], ["O", "4c", 0, 0.9139, 0.25], ["O", "8f", 0, 0.3705, 0.5514]], "relaxed_in": "r²SCAN", "starting_structure": "a calculated one from the Alexandria database"}, "ground_state": {"method": "r²SCAN", "program": "dft", "energy_above_hull_meV_per_atom": 171, "magnetic_order": "ferrimagnetic", "kind_of_order_is_decided_in_this_method": false}, "notes_on_the_results": {"notes": ["The gradients are for atoms at rest. Vzz is the tensor's principal value of largest size, in 10²¹ V/m², and η its asymmetry. C_Q is the size of eQVzz/h, for ¹⁸⁹Os, which has spin 3/2 and Q = +860 mb (Stone, IAEA, INDC(NDS)-0833, 2021). A site's number counts its element's sites in the structure's order. None is given as a value, since a gradient at Os didn't settle.", "The gradient at Os didn't settle, since its Vzz of about −9.30 changes by 2.48 on a coarser mesh of k-points.", "Vzz at other sites: Yb +5.06, O1 +5.64, O2 −6.27 to −6.06 (with η = 0.89, so of unsure sign). Vzz at Yb is unsure, since the f shell may be partly filled, and this calculation can't be relied on for which of its orbitals are filled.", "At another element's site that isn't called unsure, a coarser mesh of k-points may change the gradient by up to a quarter, or by 0.04 × 10²¹ V/m² where it is small.", "The remaining notes are on the crystal's structure and ground state.", "The magnetic order is undecided, since the lowest states are too close to rank with confidence.", "With an open 4f shell on Yb, the crystal may really have a gap: in our tests r²SCAN left none in NaYbS₂, to which HSE06 gave 2.2 eV."]}, "run_times": {"this_property": ["r²SCAN single point with electric field gradients, 2 runs (10 atoms, spin-polarised, 800 eV cutoff): 4.6 min (1,764 k-points) and 6.6 min (3,456 k-points) on 16 vCPUs (AMD EPYC)."]}}